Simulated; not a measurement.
{"formula": "Ir2S3", "space_group": "Pbcn", "property": "pair of antisites", "of": {"defect": "Ir and S on each other's sites", "charge": 0}, "method": {"name": "r²SCAN supercell, relaxed in a fixed cell", "program": "dft", "known_error": "It wasn't checked against measurement; in our tests larger cells changed it by up to 0.52 eV, and may change it by more where the two atoms aren't neighbours or leave their sites."}, "notes": ["Two nearby atoms of unlike elements, from among Ir and S, were exchanged in a supercell of 80 atoms that repeats every 12.1 Å, and all atoms were relaxed in the fixed cell.", "Only the neutral defect was calculated, though in a crystal with a gap a charged one may cost less.", "An element's sites are numbered in the order in which the structure lists them.", "The values leave out spin–orbit coupling."], "values": {"energy_to_exchange_two_nearby_atoms_eV": 5.12}, "structure": {"cell": {"a": 8.502, "b": 6.027, "c": 6.167}, "sites": [["Ir", "8d", 0.1078, 0.2493, 0.0297], ["S", "4c", 0, 0.5452, 0.25], ["S", "8d", 0.1502, 0.1093, 0.391]], "relaxed_in": "r²SCAN", "starting_structure": "a calculated one from the Materials Project"}, "ground_state": {"method": "r²SCAN", "program": "dft", "energy_above_hull_meV_per_atom": 0, "magnetic_order": "none"}, "notes_on_the_results": {"notes": ["The cheapest pair is Ir–S1 (2.31 Å), whose exchange takes 5.12 eV.", "The mean distance to the atoms that were nearest to each site goes from 2.38 to 2.49 Å with S on Ir's site (5 S and 1 Ir, which end at 2.09 to 2.77 Å) and from 2.37 to 2.37 Å with Ir on S1's site (1 S and 3 Ir, which end at 2.09 to 2.48 Å). Those atoms are each site's nearest before the swap, and needn't be so afterwards.", "The crystal's gap in r²SCAN is 1.08 eV, and the swap leaves no level deep in it, and no free electrons or holes. Its empty levels lie down to about 0.1 eV under the conduction band.", "A learned potential (PET-OMat) gave DFT its first guesses, and found no other low minimum by pushing the atoms around this pair, leaving aside any in which it goes back. Also relaxed: Ir–S2 (2.35 Å), 0.01 eV higher; Ir–S2 (2.40 Å), 0.16 eV higher; Ir–S2 (2.39 Å), 0.23 eV higher; Ir–S1 (2.42 Å), 0.36 eV higher. The relaxation kept any symmetry that the pair has, which may be all that stops its atoms from going back.", "The remaining notes are on the crystal's structure and ground state.", "At its size, the gap in r²SCAN is typically 20 to 40% too narrow, by our tests, and can be under half the real one."]}, "run_times": {"this_property": ["The learned potential PET-OMat, relaxations of a supercell with an antisite pair (80 atoms, 5 defect positions): 28 s on 16 vCPUs (Intel Xeon).", "r²SCAN relaxation in a fixed cell, 6 runs (80 atoms, 8 k-points): from 67 s (7 steps) to 1.8 min (5 steps) on 16 vCPUs, summing to 8.1 min.", "r²SCAN single point, 12 runs (80 atoms): from 58 s (16 k-points) to 96 s (8 k-points, spin-polarised) on 16 vCPUs (AMD EPYC), summing to 15 min.", "r²SCAN single point, 2 runs (20 atoms): 9 s (32 k-points) and 14 s (64 k-points) on 4 vCPUs (AMD EPYC).", "Together these used 6.3 vCPU-hours.", "Its runs, timed or not, include those on the perfect crystal."]}}